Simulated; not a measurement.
{"formula": "C26H20N2S6", "space_group": "P-1", "property": "band gap", "method": {"name": "HSE06, without phonons or spin–orbit coupling, but for the values that name the coupling", "program": "dft", "known_error": ""}, "notes": ["Coordinates of k are in the reciprocal axes of the conventional cell."], "structure": {"cell": {"a": 7.348, "b": 7.725, "c": 11.104, "alpha": 72.36, "beta": 74.05, "gamma": 88.53}, "sites": [["C", "2i", 0.005, 0.4615, 0.0635], ["C", "2i", 0.0704, 0.8883, 0.2224], ["C", "2i", 0.0779, 0.0607, 0.9576], ["C", "2i", 0.0831, 0.1488, 0.8238], ["C", "2i", 0.0809, 0.3576, 0.2785], ["C", "2i", 0.1394, 0.6642, 0.8324], ["C", "2i", 0.2028, 0.8522, 0.5973], ["C", "2i", 0.2196, 0.0056, 0.141], ["C", "2i", 0.2292, 0.0945, 0.006], ["C", "2i", 0.2383, 0.2689, 0.7422], ["C", "2i", 0.3431, 0.7641, 0.5091], ["C", "2i", 0.3825, 0.2139, 0.92], ["C", "2i", 0.3865, 0.3, 0.7899], ["H", "2i", 0.0648, 0.8202, 0.3246], ["H", "2i", 0.1041, 0.9282, 0.547], ["H", "2i", 0.2416, 0.3374, 0.6405], ["H", "2i", 0.2746, 0.944, 0.6298], ["H", "2i", 0.27, 0.6704, 0.4787], ["H", "2i", 0.3357, 0.0322, 0.1771], ["H", "2i", 0.422, 0.8698, 0.4205], ["H", "2i", 0.444, 0.6905, 0.5589], ["H", "2i", 0.4984, 0.2389, 0.9567], ["H", "2i", 0.506, 0.3935, 0.7257], ["N", "2i", 0.0873, 0.7187, 0.7169], ["S", "2i", 0.1759, 0.3251, 0.401], ["S", "2i", 0.1927, 0.5012, 0.1205], ["S", "2i", 0.34, 0.7342, 0.8471]], "relaxed_in": "r²SCAN+rVV10", "starting_structure": "a measured one from the Crystallography Open Database"}, "values": {"band_gap_eV": 1.07, "gap_type": "direct", "valence_top_at": "zone-boundary point k = (0, 0.5, 0)", "conduction_bottom_at": "zone-boundary point k = (0, 0.5, 0)", "least_direct_gap_eV": 1.07, "band_gap_with_spin_orbit_eV": 1.07}, "ground_state": {"method": "r²SCAN+rVV10", "program": "dft", "energy_above_hull_meV_per_atom": 161, "band_gap_eV": 0.65, "magnetic_order": "none"}, "notes_on_the_results": {"notes": ["Spin–orbit coupling doesn't change the gap in r²SCAN on this structure, and so is taken not to change HSE06's.", "The remaining notes are on the crystal's structure and ground state.", "Its volume ends 5% smaller than in the measured structure from which it began. The calculation leaves out thermal and zero-point expansion."]}, "run_times": {"this_property": ["HSE06 single point with band energies (54 atoms, 24 k-points, bands at 4 k-points): 39 s on 32 vCPUs (Intel Xeon).", "r²SCAN single point, 2 runs (54 atoms): 7 s (18 k-points) and 50 s (84 k-points) on 16 vCPUs.", "r²SCAN single point with band energies, 2 runs (54 atoms, 48 k-points): 10 s (bands at 7 k-points) and 27 s (bands at 154 k-points) on 16 vCPUs (AMD EPYC).", "r²SCAN+SOC single point with band energies (54 atoms, 36 k-points, with a search for the band edges over many further k-points): 24 s on 16 vCPUs (AMD EPYC).", "Together these used 52 vCPU-minutes.", "Of these, the runs added for a study of the band edges with spin–orbit coupling (methods run: r²SCAN, r²SCAN+SOC) used 31 vCPU-minutes.", "A calculation may also rest on runs that weren't added for it."]}}